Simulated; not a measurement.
{"formula": "Mn4AuGeN2", "space_group": "P-6m2", "property": "magnetocrystalline anisotropy and orbital moments", "method": {"name": "r²SCAN with spin–orbit coupling, in the projected form, by second variation, summed by tetrahedra, without the spins' canting", "program": "dft", "known_error": "On 20 ferromagnetic metals in our tests, given their measured structures and orders, it had the measured easy direction for 16 and the anisotropy constant within a factor of two for 10, but another order can reverse its sign. r²SCAN has no unique form for spins that can tilt. On 60 random magnets with small cells, in the DFT code but with smearing, older PAW data and coarser k-meshes, the spin–orbit part in its multicollinear form, which we trust less, differed from the projected form's by a median of 21%, and had the other sign for 6."}, "notes": ["These values belong to the calculated collinear order, which may well not be the real one, and another order would have others.", "With so heavy an element, second variation can be a third off a self-consistent result.", "The anisotropy is for 0 K, and includes the dipolar energy. We haven't tested the orbital moments against measurements.", "The remaining notes are on the crystal's structure and ground state.", "r²SCAN can give a metal moments that are too large, or that the real one lacks, and can choose the wrong order.", "r²SCAN's large moments on Mn made several metals' volumes over 5% too large in our tests."], "caution": "The crystal's structure or ground state is in some doubt; see the notes after the results.", "structure": {"cell": {"a": 2.998, "c": 12.982}, "sites": [["Mn", "2g", 0, 0, 0.3441], ["Mn", "2h", "1/3", "2/3", 0.1691], ["Au", "1a", 0, 0, 0], ["Ge", "1d", "1/3", "2/3", 0.5], ["N", "2i", "2/3", "1/3", 0.2565]], "relaxed_in": "r²SCAN", "starting_structure": "a calculated one from the Open Quantum Materials Database"}, "values": {"anisotropy_constant_MJ_per_m3": 1.77, "anisotropy_energy_meV_per_magnetic_atom": 0.28, "easy_axis": "a", "hard_axis": "c", "direction_is_clear_of_the_k_point_error": true, "orbital_moments_μB": {"spins along a": {"Mn1": 0.002, "Mn2": -0.009, "Au": 0.016, "N": -0.001}, "spins along [120]": {"Mn1": 0.009, "Mn2": -0.005, "Au": 0.008, "N": 0.002}}}, "ground_state": {"method": "r²SCAN", "program": "dft", "energy_above_hull_meV_per_atom": 61, "magnetic_order": "antiferromagnetic"}, "notes_on_the_results": {"notes": ["In the calculated order, spins are opposed in 2/3 of the Mn1–Mn2 pairs at 2.86 Å and in 2/3 of the Mn1–Mn1 pairs at 3.00 Å. An element's sites are numbered as they come in the structure. The real crystal's pattern can be another.", "Spin–orbit coupling is added to the collinear state by second variation. In r²SCAN the spin moments within atomic spheres are Mn1 ±3.23, Mn2 ±3.41, Ge ±0.09 μB.", "The easiest direction is a. Spins along [120] cost 0.279 meV per magnetic atom more, and along c, the hardest, 0.351. The barrier between the first two is K = 1.77 MJ/m³, to within about 0.05 from the k-points and how they are summed. The order has less symmetry than the crystal, and this is for the domain whose spins are reversed by the shortest step along [110] and kept by that along a.", "In meV per magnetic atom, the energy along [120] less that along a is made of +0.174 from spin–orbit coupling in second variation with smearing, +0.001 from removing the smearing and +0.104 from the dipolar fields between the atoms (without a sample's shape). Half the change in each element's spin–orbit energy is Mn +0.037, Au +0.139, Ge +0.003, N −0.001. That splits what two elements cause together equally between them, and would add up to the first part if second order were exact.", "Orbital moments are means over a site's atoms, projected on orthogonalised (Löwdin) atomic orbitals, in second variation, and positive where parallel to the atom's spin.", "The dipolar part is summed over the spin density of the run without spin–orbit coupling. It leaves out each atom's field on itself, taking an atom to be all the points that lie nearest to it. With touching spheres as the atoms, it would be +0.103 meV per magnetic atom, in place of +0.104.", "In its projected form, r²SCAN sees the spin density only along the direction that is being tested, so a tilt of the spins away from that direction has no exchange field. Symmetry lets the spins cant when they lie along some of these directions. The projected form leaves out the energy of that canting, which can exceed the whole anisotropy, and reverse its sign.", "The finest k-mesh has 1,600 points. The directions' energies are summed on it by tetrahedra, which have no smearing but converge more slowly with the k-mesh. The density, the spin and orbital moments and the elements' shares have a Gaussian smearing of 0.1 eV. The PAW data and the cutoff, of 561 eV, are the defaults of the DFT code.", "The remaining notes are on the crystal's structure and ground state.", "In its magnetic order, a distortion strains the crystal by up to 0.8% and shifts atoms by up to 0.09 Å, which is averaged out in the structure that is given."]}, "run_times": {"this_property": ["r²SCAN single point (16 atoms, 200 k-points, spin-polarised): 29 s on 8 vCPUs (Intel Xeon).", "NumPy and SciPy, dipolar sum over the spin density: 5 s on 8 vCPUs (Intel Xeon).", "r²SCAN single point with force-theorem magnetic anisotropy, continued from the converged state (16 atoms, 200 k-points, 1,600-point k-mesh for the non-self-consistent bands, spin-polarised): 5.9 min on 8 vCPUs (Intel Xeon).", "Together these used 52 vCPU-minutes."]}}